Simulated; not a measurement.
{"formula": "Cs2NaTlI4", "space_group": "P2/m", "property": "Bader charges", "method": {"name": "r²SCAN+rVV10, with Bader's analysis of the density", "program": "our DFT code", "known_error": "In our tests on over 100 crystals, our DFT code's and VASP's mean charges of an element differed by 0.01 e in the median, and by about 0.3 e at most, in perchlorates, where our DFT code's match a calculation with all the electrons."}, "notes": ["Sites are numbered by element in the order of the structure's list, and are given only where an element's atoms differ by 0.05 e or more.", "A Bader charge is not an oxidation state: in a salt it's usually smaller, and in an alloy it also counts how the atoms share the space.", "Our own script averages the atoms' charges, and gives any maximum of the density on a bond between two like atoms of a non-metal or metalloid to those atoms.", "The values leave out spin–orbit coupling.", "The remaining notes are on the crystal's structure and ground state.", "Without spin–orbit coupling, the gap in r²SCAN+rVV10 of a halide of Tl or Pb is typically about 10% too narrow.", "With spin–orbit coupling a gap in r²SCAN+rVV10 is usually too narrow, so it needn't be nearer the real one than the gap without."], "structure": {"cell": {"a": 8.759, "b": 5.005, "c": 8.908, "beta": 108.64}, "sites": [["Cs", "1a", 0, 0, 0], ["Cs", "1e", 0.5, 0.5, 0], ["Na", "1f", 0, 0.5, 0.5], ["Tl", "1g", 0.5, 0, 0.5], ["I", "2m", 0.2251, 0, 0.709], ["I", "2n", 0.248, 0.5, 0.2856]], "relaxed_in": "r²SCAN+rVV10", "starting_structure": "a calculated one from the Alexandria database"}, "values": {"mean_charges_e": {"Cs": 0.8, "Na": 0.88, "Tl": 0.59, "I": -0.77}, "charges_of_unlike_sites_e": {"I1": -0.79, "I2": -0.74}, "mean_basin_volumes_Å3": {"Cs": 41.4, "Na": 11.4, "Tl": 34.1, "I": 58.9}}, "ground_state": {"method": "r²SCAN+rVV10", "program": "our DFT code", "energy_above_hull_meV_per_atom": 54, "magnetic_order": "none"}, "run_times": {"this_property": ["Our DFT code, r²SCAN+rVV10 single point with Bader charges (8 atoms, 120 k-points): 49 s on 4 vCPUs (Intel Xeon)."]}}